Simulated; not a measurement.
{"formula": "Tl2PbNp3O12", "space_group": "R-3m", "property": "magnetic ground state among collinear orders", "method": {"name": "r²SCAN", "program": "dft", "known_error": "On compounds of Ce, Yb and the actinides in our tests, it told rightly whether a magnet has a net moment or is an antiferromagnet in 29 of 41, and gave moments to 30 of 43 that have no magnetic order."}, "notes": ["The moments are spins alone, and a site's is that within a sphere whose radius is about 0.4 of its atom's shortest bond.", "A label such as O1 counts that element's sites, in the structure's order.", "The values with spin–orbit coupling rest on a further run, with no atom moved and the spins started along c. All the others leave it out.", "The polarisation is averaged over about 0.1 eV.", "A partly filled 5f shell has several states in r²SCAN, and a calculation can end in one that is up to 0.1 eV per atom above the lowest, with another gap and another ranking of the magnetic orders.", "The moments on neptunium are the spins alone, without the orbital moment, which opposes the spin and is usually as large or larger. The real moments on neptunium, and their order, may be quite different, or they may vanish.", "r²SCAN can give a metal moments that are too large, or that the real one lacks, and can choose the wrong order."], "caution": "Some of these results are doubtful; see the notes after them.", "structure": {"cell": {"a": 8.065, "c": 16.379}, "sites": [["Tl", "6c", 0, 0, 0.3907], ["Pb", "3a", 0, 0, 0], ["Np", "9d", 0.5, 0, 0.5], ["O", "18h", 0.1217, 0.8783, 0.1396], ["O", "18h", 0.1383, 0.8617, 0.7238]], "relaxed_in": "r²SCAN", "starting_structure": "a calculated one from the Alexandria database"}, "values": {"magnetic_order": "ferromagnetic", "kind_of_order_is_decided_in_this_method": false, "net_moment_μB_per_formula_unit": 1.0, "magnetisation_T": 0.038, "site_moments_μB": {"Np": [0.44, -0.01], "O1": -0.02}, "spin_polarisation_at_fermi_level_percent": 100, "whole_band_gap_of_the_insulating_spin_eV": 0.97, "with_spin_orbit": {"sizes_of_spin_moments_μB": {"Np": {"from": 0.01, "to": 0.38}}, "net_spin_moment_μB_per_formula_unit": 0.89}, "without_it_on_the_same_k_points": {"sizes_of_spin_moments_μB": {"Np": {"from": 0.01, "to": 0.44}}, "net_spin_moment_μB_per_formula_unit": 1.0}, "list_of_orders": [{"order": "parallel spins with other moments on Np", "energy_meV_per_magnetic_atom": -5.4}, {"order": "spins opposed in none of the Np–Np pairs at 4.03 Å and all at 5.94 Å", "energy_meV_per_magnetic_atom": -5.2}, {"order": "spins opposed in all of the Np–Np pairs at 4.03 Å and none at 5.94 Å", "energy_meV_per_magnetic_atom": -3.7}, {"order": "parallel spins", "energy_meV_per_magnetic_atom": 0}]}, "ground_state": {"method": "r²SCAN", "program": "dft", "energy_above_hull_meV_per_atom": 88}, "notes_on_the_results": {"notes": ["By their coarse meshes of k-points, the list's energies can be several meV off.", "The magnetic order is undecided, since the lowest states are too close to rank with confidence. One of them has opposed spins and no net moment, and the values are for another. The pairs that O bridges at over 140° are Np–O–Np at 4.03 Å (142°).", "This is the lowest state found from six collinear starts. The list's distances and energies, per magnetic atom, are from rougher runs with fewer k-points, on the structure relaxed from parallel spins. The lowest of them is this state. The list leaves out further states, from +0.4 up. The atoms that count as magnetic here are 2/3 of the Np.", "In its magnetic order, a distortion strains the crystal by up to 0.4% and shifts atoms by up to 0.07 Å, which is averaged out in the structure that is given. Before that averaging, 2/3 of Np has 6 O (2 at 1.84, 2 at 2.13 and 2 at 2.16 Å) and 1/3 has 6 O (2 at 1.83 and 4 at 2.11 Å).", "The ground state's Fermi level lies less than 0.1 eV above a gap of about 0.5 eV, with 1 electron between them for every 18 atoms, and less than 0.1 eV below a gap of about 0.4 eV, with 1 hole between them for every 18 atoms. It is a half-metal, with its gap in the minority spin. r²SCAN puts the filled 5f levels of neptunium too high and the empty ones too low, which can close a gap, and then makes its magnetic order and spin polarisation unreliable. Such salts are usually insulators, so the real crystal may well have a gap."]}}